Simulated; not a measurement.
{"formula": "CuSnF6", "space_group": "P-1", "property": "altermagnetism and spin splitting", "method": {"name": "r²SCAN", "program": "dft", "known_error": "Its classing of a given order agreed with a second analysis for all 137 antiferromagnets in our tests, so it is as sure as the calculated order and structure."}, "notes": ["These values belong to the calculated collinear order, which may well not be the real one, and another order would have others.", "In the calculated order, spins are opposed in all of the Cu–Cu pairs at 5.02 Å and in none at 5.08 Å. The real crystal's pattern can be another.", "The values leave out spin–orbit coupling.", "The remaining notes are on the crystal's structure and ground state.", "r²SCAN can choose the wrong magnetic order, or give one to a crystal that really has none."], "caution": "The crystal's structure or ground state is in some doubt; see the notes after the results.", "structure": {"cell": {"a": 5.024, "b": 5.081, "c": 5.405, "alpha": 63.18, "beta": 89.67, "gamma": 62.09}, "sites": [["Cu", "1a", 0, 0, 0], ["Sn", "1f", 0.5, 0, 0.5], ["F", "2i", 0.1216, 0.1245, 0.2482], ["F", "2i", 0.2431, 0.1372, 0.7515], ["F", "2i", 0.4059, 0.4702, 0.2645]], "relaxed_in": "r²SCAN", "starting_structure": "a calculated one from the Materials Project"}, "values": {"is_altermagnet": false, "largest_spin_moment_within_a_sphere_μB": 0.8}, "ground_state": {"method": "r²SCAN", "program": "dft", "energy_above_hull_meV_per_atom": 0, "magnetic_order": "antiferromagnetic", "kind_of_order_is_decided_in_this_method": false}, "notes_on_the_results": {"notes": ["It isn't an altermagnet, since a translation takes one spin's atoms to the other's, which makes the two spins' bands the same at every k-point. None of the orders that were searched is one.", "The remaining notes are on the crystal's structure and ground state.", "The crystal's relaxation began in space group R-3 with 8 atoms in the primitive cell, and didn't keep that symmetry.", "The magnetic order is undecided, since the lowest states are too close to rank with confidence.", "Without a U, the gap in r²SCAN of a compound with moments on an open d shell can be several times too narrow."]}}